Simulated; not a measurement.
{"formula": "La2Ni3", "space_group": "Cmce", "property": "surface energy and work function", "of": {"face": "(1 1 0)", "terminations": ["Ni, with LaNi at 0.70 Å beneath it as cut", "LaNi, with LaNi at 0.81 Å beneath it as cut"]}, "method": {"name": "r²SCAN on a slab", "program": "dft", "known_error": "In our r²SCAN tests, work functions were 0.2 eV too low on average and up to 0.7 (37 faces of 16 crystals), and five elements' mean surface energies within 21% of measurement; compounds' are untested."}, "notes": ["The slab has no spin, so any moment that Ni would take up at the face is left out.", "The surface stress is rough: in our test on one face of a metal, it went from 0.8 to 1.9 N/m with the mesh and the thickness.", "The slab's two sides differ, so its energy and stress are their means, and any pair of numbers is in the order of the terminations.", "The slab is bare and stoichiometric. A learned potential (PET-OMat) chose its cut and starting positions, from which r²SCAN relaxed it, with its middle held. A reconstruction may have been missed, and no other thickness was tried."], "structure": {"cell": {"a": 4.96, "b": 9.621, "c": 7.943}, "sites": [["La", "8f", 0, 0.1539, 0.4052], ["Ni", "4a", 0, 0, 0], ["Ni", "8e", 0.25, 0.4113, 0.25]], "relaxed_in": "r²SCAN", "starting_structure": "a measured one from the Crystallography Open Database", "slab": {"atoms": 30, "thickness_A": 13.2, "surface_cell": {"a": 5.41, "b": 7.94, "gamma": 90.0}}}, "values": {"mean_surface_energy_J_per_m2": 1.08, "work_function_eV": [2.9, 2.68], "mean_tensile_surface_stress_averaged_over_directions_N_per_m": 2.0, "outer_atoms_move_out_from_slab_middle_A": [{"Ni": -0.52}, {"Ni": -0.34, "La": 0.06}]}, "ground_state": {"method": "r²SCAN", "program": "dft", "energy_above_hull_meV_per_atom": 3, "magnetic_order": "none"}, "notes_on_the_results": {"notes": ["The cut breaks 27.9 La–Ni (2.92 to 3.54 Å), 11.6 La–La (3.32 to 3.50 Å) and 9.3 Ni–Ni (2.48 to 2.49 Å) bonds per nm², for the two new faces together.", "Another cut of this face gives 1.06 J/m²."]}, "run_times": {"this_property": ["The learned potential PET-OMat, first guess at the structure, which DFT may not use (10 atoms): 13 s on 4 vCPUs (AMD EPYC).", "The learned potential PET-OMat, screening and relaxations of candidate slabs, 3 runs (at most 112 atoms): from 62 s (1 face) to 14 min (13 faces) on 16 vCPUs, summing to 16 min.", "r²SCAN relaxation in a fixed cell, 6 runs (cell with vacuum): from 37 s (30 atoms, 40 k-points, 4 steps) to 6.3 min (60 atoms, 20 k-points, 10 steps) on 16 vCPUs (AMD EPYC), summing to 16 min.", "r²SCAN single point, 12 runs: from 22 s (10 atoms, 1,089 k-points) to 2.8 min (60 atoms, 35 k-points, cell with vacuum) on 16 vCPUs (AMD EPYC), summing to 15 min.", "Together these used 13 vCPU-hours.", "These runs were for 6 cuts of its faces together."]}}